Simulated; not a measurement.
{"property": "formation energy and charge levels of a defect in a 2D semiconductor or insulator", "host": "monolayer MoSSe (Janus 2H)", "formula": "MoSSe", "defect": "a vacancy on a site of Mo", "symbol": "v_Mo", "series": ["Atoms on a site of Mo, in monolayer MoSSe, with what is put in changing", "Monolayers with a vacancy on the site of a cation, with the host changing"], "method": "Plane-wave PAW DFT in our DFT code, on a free-standing monolayer that repeats only in its plane, with no symmetry and no vibrations. r²SCAN+rVV10 made 99 rough relaxations in a cell of 48 sites at one k-point, from different sites, remade bonds, random moves and net spins, and from the lowest neutral shapes among 120 relaxations in the learned potential PET-MAD and in another. r²SCAN+rVV10 relaxed the lowest few at each charge in the main cell of 108 sites at Γ, and HSE06, which has no dispersion here, relaxed the lowest few of those, and each charge's shape at the next. r²SCAN+rVV10 also tried HSE06's lowest. rev-vdW-DF2 relaxed only r²SCAN+rVV10's lowest, or failing that HSE06's. Each of these three functionals has its own lattice, which is held. Forces were brought under 0.025 eV/Å. The charges from −2 to +2 were tried. The screened hybrid is a single point on HSE06's structure. It is r²SCAN with a share of exact exchange that follows the sheet's calculated screening, from 6% at short range to 100% at long range. Spin–orbit coupling is only in the values that name it, which are single points with any moment along the normal. Each listed charge's lowest state in the main cell was tested by our DFT code's search for lower electronic states. A charged cell is corrected to a lone defect by our own form of the dielectric-slab correction (after Komsa and others, Phys. Rev. X 4, 031044), with r²SCAN+rVV10's static polarisabilities and the far atoms' potentials.", "lab_check_and_known_error": "This kind missed its lab check for levels, sites and ionisation energies, and passed it for the type of doping. The levels were measured by tunnelling in Mo and W dichalcogenides on substrates, while these sheets are free, and are themselves uncertain by 0.1 to 0.35 eV. With spin–orbit shifts added, HSE06's one-electron levels missed 21 measured depths by 0.30 eV on average (14% of the gap, against a mark of 10%), mostly by being shallower, and ordered 87% of clearly different pairs rightly. Its charge transition levels missed 12 by 0.29 eV (15%), the screened hybrid's by 0.27 (14%), and both ordered only 55% rightly. HSE06 had the measured type of doping in 24 of 26 cases, and the site, shape or spin in 10 of 14, some of them measured on thicker crystals, and two hosts' ionisation energies missed by 3% on average. Before doubtful measurements were set aside those were 25 of 29, 10 of 15 and, for three hosts, 6%. No formation energy was checked against a measurement. In r²SCAN+rVV10, and mostly in Mo and W dichalcogenides, a cell about twice as large moved formation energies and levels by 0.02 eV on average (under 1% of the mean energy or gap), though a shallow carrier's can move by 0.2. In that functional VASP repeated 49 formation energies to 0.02 eV on average (0.7% of their mean size), and 99 levels to under 0.01 eV (0.3% of the gap). In 59 cases from across this kind, a search with three times the starts found an HSE06 state that was over 0.1 eV lower (4% of a typical gap) at 10 of 195 charges, by up to 0.85 eV, though at none in a Mo or W dichalcogenide.", "definitions": "A defect counts as named while its guests stay near their sites and no other atom leaves its own by most of a bond. Other defects of the same atoms, such as swaps, weren't searched in full. Charge transition levels are thermodynamic, between the lowest shapes and spins found at each charge, and include the weakly screened energy of charging a sheet in vacuum. Of the band gaps, only the screened hybrid's and G₀W₀'s have that energy too, so a level just beyond another method's edge (a negative depth) can be inside a free sheet's gap. The screened hybrid's depths can be a few tenths of an eV too large, as its gap is mostly wider than G₀W₀'s and lacks spin–orbit coupling. A substrate or a dielectric would narrow the gap, and make donors and acceptors shallower. A carrier spreads over the cell if its mean weight on the outer half of the atoms is over 60% of that on all. A charge that is only such a carrier isn't counted, and a method that doesn't hold a charge has no value for its levels. A defect that is positive at mid-gap acts as a donor, and one that is negative as an acceptor, while a neutral one may still be a deep trap. There two charges are given where a level lies within 0.1 eV, and a neutral defect's spread carrier counts as given up. The screening length is 2π times the in-plane polarisability. One-electron levels are Kohn–Sham eigenvalues above that method's valence band, aligned by the far atoms with no charge correction. They're among the ten bands on either side of the last filled one, less those that spread over the cell. Without spin or spin–orbit coupling each holds two electrons. HSE06's solid reservoirs have r²SCAN+rVV10's cells, which are scaled to its own minimum unless they hold layers, chains or molecules. In a limit that is rich in one of the host's elements, the monolayer sets the other's, and no further compound is considered. A method in which the monolayer is unstable against its elements has no such limits. Heights count from the bent sheet, and nearest atoms are in Å from the defect's middle, with z along the normal. Moments are Hirshfeld's. A small v is a vacancy.", "notes": ["v_Mo(+1) is counted, in r²SCAN+rVV10 and the runs that start from it, with another shape. There: A site of Mo is empty, and around it S–S is 3.26, 3.41 and 3.43 Å, against 3.24 Å in the perfect sheet, S–Se is 3.12 (×2) and 3.24 Å, against 3.21 Å in the perfect sheet and Se–Se is 3.18 and 3.21 (×2) Å, against 3.24 Å in the perfect sheet.", "v_Mo(+1) has opposed moments in HSE06, which favours them, so it may be a broken-symmetry stand-in for the true spin state. Its largest moment is 0.5 μB there, and 0.4 in r²SCAN+rVV10.", "v_Mo(-2) has another spin within 0.05 eV in HSE06, so its spin is undecided.", "In HSE06 the level to the charge +2 lies well inside the valence band, and isn't listed.", "In HSE06 the charge -2 is stable over less than 0.15 eV, which is within the method's error."], "host_values": {"vacuum": "Energies count from the mean of the two faces' vacuum levels. In HSE06 that of the S face, at positive z, lies 0.78 eV above the Se face's.", "lattice_constants_Å": {"HSE06": [3.215], "r²SCAN+rVV10": [3.237], "rev-vdW-DF2": [3.236]}, "bonds_in_HSE06_Å": {"Mo–S": [2.4], "Mo–Se": [2.5]}, "band_gap_eV": {"HSE06": 2.1, "screened hybrid": 2.59, "r²SCAN+rVV10": 1.67, "rev-vdW-DF2": 1.61, "r²SCAN+rVV10 with spin–orbit coupling": 1.6, "G₀W₀ from r²SCAN, on HSE06's structure": 2.33}, "valence_band_from_the_vacuum_eV": {"HSE06": -6.07, "screened hybrid": -6.33, "r²SCAN+rVV10": -5.88, "rev-vdW-DF2": -5.86, "r²SCAN+rVV10 with spin–orbit coupling": -5.82}, "static_screening_length_in_r²SCAN+rVV10_Å": 46.3, "formation_energy_eV_per_formula_unit": {"HSE06": -2.58, "r²SCAN+rVV10": -2.38, "rev-vdW-DF2": -2.23}}, "formation_energy_when_neutral_eV": {"from bcc Mo": {"HSE06": 7.09, "r²SCAN+rVV10": 6.64, "rev-vdW-DF2": 6.25}}, "charge_with_the_Fermi_level_at_mid_gap": {"HSE06": "0 or -1", "screened hybrid": "0", "r²SCAN+rVV10": "0", "rev-vdW-DF2": "0"}, "charges_stable_within_the_gap": {"HSE06": [1, 0, -1, -2], "screened hybrid": [1, 0, -1, -2]}, "charge_transition_levels": [{"transition": "(+1/0)", "caution": "Some of these results are doubtful; see the notes after them.", "from_the_vacuum_eV": {"HSE06": -5.91, "screened hybrid": -5.93, "r²SCAN+rVV10": -5.87, "rev-vdW-DF2": -5.85, "r²SCAN+rVV10 with spin–orbit coupling": -5.85}, "above_the_valence_band_eV": {"HSE06": 0.15, "screened hybrid": 0.4, "r²SCAN+rVV10": 0.01, "rev-vdW-DF2": 0.01, "r²SCAN+rVV10 with spin–orbit coupling": -0.04}, "below_the_conduction_band_eV": {"HSE06": 1.95, "screened hybrid": 2.19, "r²SCAN+rVV10": 1.65, "rev-vdW-DF2": 1.6, "r²SCAN+rVV10 with spin–orbit coupling": 1.64}, "notes_on_the_results": {"caution": ["At the charge +1, r²SCAN+rVV10 has another shape or spin than HSE06, and rev-vdW-DF2 starts from that."]}}, {"transition": "(0/-1)", "from_the_vacuum_eV": {"HSE06": -4.97, "screened hybrid": -4.93, "r²SCAN+rVV10": -4.94, "rev-vdW-DF2": -4.86, "r²SCAN+rVV10 with spin–orbit coupling": -4.94}, "above_the_valence_band_eV": {"HSE06": 1.09, "screened hybrid": 1.41, "r²SCAN+rVV10": 0.94, "rev-vdW-DF2": 1.01, "r²SCAN+rVV10 with spin–orbit coupling": 0.88}, "below_the_conduction_band_eV": {"HSE06": 1.01, "screened hybrid": 1.18, "r²SCAN+rVV10": 0.73, "rev-vdW-DF2": 0.61, "r²SCAN+rVV10 with spin–orbit coupling": 0.72}}, {"transition": "(-1/-2)", "from_the_vacuum_eV": {"HSE06": -4.02, "screened hybrid": -4.02, "r²SCAN+rVV10": -4.03, "rev-vdW-DF2": -4.0, "r²SCAN+rVV10 with spin–orbit coupling": -4.02}, "above_the_valence_band_eV": {"HSE06": 2.05, "screened hybrid": 2.32, "r²SCAN+rVV10": 1.85, "rev-vdW-DF2": 1.86, "r²SCAN+rVV10 with spin–orbit coupling": 1.79}, "below_the_conduction_band_eV": {"HSE06": 0.05, "screened hybrid": 0.28, "r²SCAN+rVV10": -0.19, "rev-vdW-DF2": -0.25, "r²SCAN+rVV10 with spin–orbit coupling": -0.2}}], "agreement_of_the_methods": "HSE06, r²SCAN+rVV10 and rev-vdW-DF2 agree on the sign of the formation energy from the elements, and span 0.84 eV, or 12% of the largest. HSE06, screened hybrid, r²SCAN+rVV10 and rev-vdW-DF2 agree on its charge at mid-gap, though a level lies close to there. From the vacuum, the 4 functionals' (+1/0) levels span 0.08 eV, or 4% of HSE06's gap. From the vacuum, the 4 functionals' (0/-1) levels span 0.11 eV, or 5% of HSE06's gap. From the vacuum, the 4 functionals' (-1/-2) levels span 0.03 eV, or 1% of HSE06's gap.", "states": [{"charge": 1, "method": "HSE06", "net_spin_μB": 1, "structure": "One Se lies 0.07 Å along the normal and 0.93 Å sideways from a site of Mo, with 1 S at 2.17 Å and 2 Mo at 2.54 Å. From it, that site's other neighbours are 2 S at 2.98 Å and 2 Se at 3.06 and 3.08 Å. A site of Se is empty, and around it Mo–Mo is 3.15 Å, against 3.21 Å in the perfect sheet. Those two sites are 2.50 Å apart. The sheet bends by 0.2 Å across the cell.", "largest_moments_μB": ["Mo 0.50", "Mo -0.47", "Se 0.37", "Se 0.34", "Mo 0.10", "Mo -0.10", "S 0.07"], "Bader_charges_e": ["Se -0.05"], "one_electron_levels_in_the_gap_eV": {"HSE06": ["0.94: up, empty, 66% on Mo, 19% on S, 15% on Se", "1.34: up, empty, 66% on Mo, 17% on S, 17% on Se", "1.89: up, empty, 72% on Mo, 14% on S, 14% on Se", "0.68: down, empty, 66% on Se, 18% on S, 16% on Mo", "0.94: down, empty, 64% on Mo, 18% on S, 17% on Se", "1.36: down, empty, 66% on Mo, 18% on Se, 17% on S", "1.88: down, empty, 73% on Mo, 14% on S, 14% on Se"], "r²SCAN+rVV10 with spin–orbit coupling": ["0.15: filled", "0.38: empty", "0.46: empty", "0.51 (×2): empty", "0.59: empty", "0.73: empty", "0.80: empty"]}, "charge_correction_eV": 0.73, "nearest_atoms": ["Se 0.00 -0.46 0.31", "S 0.00 0.79 2.08", "Se -1.61 -2.36 -1.47", "Se 1.62 -2.36 -1.48", "Mo -1.57 1.53 0.37", "Mo 1.58 1.53 0.37", "S 1.73 -2.45 1.70", "S -1.73 -2.45 1.71", "Se 3.07 0.47 -1.43", "Se -3.06 0.47 -1.42", "Se 1.55 3.20 -1.46", "Se -1.55 3.20 -1.45", "Mo 3.25 -1.41 0.21", "Mo -3.25 -1.41 0.22", "Mo -1.71 -4.21 0.21", "Mo 1.72 -4.21 0.20", "S -3.25 0.45 1.74", "S 3.26 0.45 1.74"], "next_states_found": [{"higher_by_eV": {"HSE06": 0.09}, "net_spin_μB": 3, "structure": "A site of Mo is empty, and around it S–S is 3.22 and 3.32 (×2) Å, against 3.21 Å in the perfect sheet, S–Se is 3.08 Å, against 3.20 Å in the perfect sheet and Se–Se is 3.09 and 3.21 (×2) Å, against 3.21 Å in the perfect sheet."}, {"higher_by_eV": {"HSE06": 0.11}, "net_spin_μB": 1, "structure": "A site of Mo is empty, and around it S–S is 3.27 and 3.41 (×2) Å, against 3.21 Å in the perfect sheet, S–Se is 3.09 (×2) and 3.20 Å, against 3.20 Å in the perfect sheet and Se–Se is 3.18 Å, against 3.21 Å in the perfect sheet."}]}, {"charge": 0, "method": "HSE06", "net_spin_μB": 0, "structure": "One Se lies 0.08 Å along the normal and 0.84 Å sideways from a site of Mo, with 1 S at 2.18 Å and 2 Mo at 2.56 Å. From it, that site's other neighbours are 2 S at 2.96 Å and 2 Se at 3.05 Å. A site of Se is empty, and around it Mo–Mo is 3.05 Å, against 3.21 Å in the perfect sheet. Those two sites are 2.51 Å apart.", "Bader_charges_e": ["Se +0.02"], "one_electron_levels_in_the_gap_eV": {"HSE06": ["0.01: filled, 67% on Mo, 17% on S, 17% on Se", "0.25: filled, 66% on Se, 17% on Mo, 17% on S", "1.18: empty, 63% on Mo, 18% on S, 18% on Se", "1.37: empty, 68% on Mo, 18% on Se, 14% on S"], "r²SCAN+rVV10 with spin–orbit coupling": ["0.20 (×2): filled", "0.71 (×2): empty", "0.82 (×2): empty", "1.48 (×2): empty"]}, "nearest_atoms": ["Se 0.00 -0.51 0.29", "S 0.00 0.79 2.05", "Se 1.68 -2.31 -1.50", "Se -1.68 -2.31 -1.50", "Mo -1.53 1.55 0.32", "Mo 1.53 1.54 0.32", "S -1.78 -2.39 1.72", "S 1.78 -2.39 1.72", "Se 3.07 0.50 -1.44", "Se -3.07 0.50 -1.45", "Se 1.54 3.23 -1.48", "Se -1.54 3.23 -1.48", "Mo 3.27 -1.37 0.20", "Mo -3.27 -1.37 0.20", "Mo 1.73 -4.13 0.18", "Mo -1.73 -4.13 0.17", "S -3.23 0.51 1.71", "S 3.24 0.51 1.71"], "next_states_found": [{"higher_by_eV": {"HSE06": 0.09}, "net_spin_μB": 2, "structure": "One Se lies 0.16 Å along the normal and 0.99 Å sideways from a site of Mo, with 1 S at 2.20 Å and 2 Mo at 2.54 Å. From it, that site's other neighbours are 2 Se at 3.08 Å and 2 S at 3.12 Å. A site of Se is empty, and around it Mo–Mo is 3.31 Å, against 3.21 Å in the perfect sheet. Those two sites are 2.50 Å apart."}, {"higher_by_eV": {"HSE06": 0.21}, "net_spin_μB": 2, "structure": "A site of Mo is empty, and around it S–S is 3.15 and 3.43 (×2) Å, against 3.21 Å in the perfect sheet, S–Se is 3.10 (×2) and 3.22 Å, against 3.20 Å in the perfect sheet and Se–Se is 3.02 and 3.22 (×2) Å, against 3.21 Å in the perfect sheet."}]}, {"charge": -1, "method": "HSE06", "net_spin_μB": 1, "structure": "One Se lies 0.10 Å along the normal and 0.94 Å sideways from a site of Mo, with 1 S at 2.19 Å and 2 Mo at 2.54 Å. From it, that site's other neighbours are 2 S at 3.04 Å and 2 Se at 3.04 Å. A site of Se is empty, and around it Mo–Mo is 3.29 Å, against 3.21 Å in the perfect sheet. Those two sites are 2.51 Å apart.", "largest_moments_μB": ["Mo 0.66", "Mo 0.66", "Mo -0.16", "Mo -0.16", "Mo -0.10", "Mo -0.10", "S 0.05"], "Bader_charges_e": ["Se -0.00"], "one_electron_levels_in_the_gap_eV": {"HSE06": ["0.05: up, filled, 67% on Mo, 18% on Se, 15% on S", "0.27: up, filled, 61% on Mo, 23% on Se, 16% on S", "0.33: up, filled, 57% on Se, 21% on Mo, 21% on S", "1.37: up, empty, 65% on Mo, 18% on S, 17% on Se", "0.37: down, filled, 66% on Se, 19% on S, 15% on Mo", "0.48: down, filled, 68% on Mo, 16% on Se, 15% on S", "1.40: down, empty, 54% on Mo, 26% on S, 20% on Se", "1.53: down, empty, 67% on Mo, 17% on Se, 16% on S"], "r²SCAN+rVV10 with spin–orbit coupling": ["0.07: filled", "0.30 (×2): filled", "0.33: filled", "0.39: filled", "0.89: empty", "0.96: empty", "1.08: empty"]}, "charge_correction_eV": 0.73, "nearest_atoms": ["Se 0.00 -0.46 0.11", "S 0.00 0.67 1.99", "Mo -1.64 1.47 0.37", "Mo 1.64 1.47 0.37", "Se 1.71 -2.35 -1.54", "Se -1.71 -2.35 -1.54", "S -1.75 -2.41 1.65", "S 1.75 -2.41 1.65", "Se 3.10 0.45 -1.44", "Se -3.10 0.45 -1.44", "Se -1.57 3.16 -1.44", "Se 1.57 3.16 -1.44", "Mo -1.71 -4.18 0.14", "Mo 1.71 -4.18 0.14", "Mo 3.30 -1.44 0.19", "Mo -3.30 -1.44 0.19", "S -3.29 0.42 1.74", "S 3.29 0.42 1.74"], "next_states_found": [{"higher_by_eV": {"HSE06": 0.3}, "net_spin_μB": 5, "structure": "A site of Mo is empty, and around it S–S is 3.22 Å, against 3.21 Å in the perfect sheet, S–Se is 3.06 Å, against 3.20 Å in the perfect sheet and Se–Se is 3.12 Å, against 3.21 Å in the perfect sheet."}, {"higher_by_eV": {"HSE06": 0.31}, "net_spin_μB": 3, "structure": "A site of Mo is empty, and around it S–S is 3.25, 3.27 and 3.46 Å, against 3.21 Å in the perfect sheet, S–Se is 3.03 and 3.17 (×2) Å, against 3.20 Å in the perfect sheet and Se–Se is 3.11 (×2) and 3.32 Å, against 3.21 Å in the perfect sheet."}]}, {"charge": -2, "method": "HSE06", "net_spin_μB": 2, "structure": "One Se lies 0.08 Å along the normal and 0.97 Å sideways from a site of Mo, with 1 S at 2.19 Å and 2 Mo at 2.54 Å. From it, that site's other neighbours are 2 S at 3.03 Å and 2 Se at 3.05 Å. A site of Se is empty, and around it Mo–Mo is 3.25 Å, against 3.21 Å in the perfect sheet. Those two sites are 2.50 Å apart. The sheet bends by 0.1 Å across the cell.", "largest_moments_μB": ["Mo 0.68", "Mo 0.67", "Mo 0.30", "Mo 0.30", "Mo -0.10", "Mo -0.10", "Mo -0.06"], "Bader_charges_e": ["Se +0.02"], "one_electron_levels_in_the_gap_eV": {"HSE06": ["0.06: up, filled, 51% on Mo, 29% on S, 20% on Se", "0.13: up, filled, 65% on Mo, 19% on Se, 16% on S", "0.40: up, filled, 64% on Mo, 18% on S, 18% on Se", "0.50: up, filled, 63% on Se, 20% on S, 17% on Mo", "0.74: up, filled, 60% on Mo, 20% on S, 20% on Se", "0.20: down, filled, 43% on Mo, 37% on S, 20% on Se", "0.59: down, filled, 67% on Se, 18% on S, 15% on Mo", "0.69: down, filled, 68% on Mo, 17% on S, 15% on Se", "1.73: down, empty, 60% on Mo, 21% on S, 18% on Se", "1.78: down, empty, 65% on Mo, 19% on S, 17% on Se"], "r²SCAN+rVV10 with spin–orbit coupling": ["0.05: filled", "0.13: filled", "0.17: filled", "0.45: filled", "0.52 (×3): filled", "0.70: filled", "1.26: empty", "1.33: empty"]}, "charge_correction_eV": 2.95, "nearest_atoms": ["Se 0.00 -0.44 0.13", "S 0.00 0.69 2.01", "Se -1.68 -2.35 -1.55", "Se 1.69 -2.35 -1.55", "Mo -1.63 1.49 0.38", "Mo 1.63 1.49 0.38", "S 1.73 -2.42 1.65", "S -1.73 -2.42 1.65", "Se 3.08 0.43 -1.42", "Se -3.08 0.43 -1.42", "Se -1.56 3.17 -1.44", "Se 1.56 3.17 -1.44", "Mo 1.67 -4.21 0.12", "Mo -1.66 -4.21 0.12", "Mo 3.29 -1.48 0.19", "Mo -3.28 -1.48 0.19", "S -3.27 0.39 1.74", "S 3.27 0.39 1.74"], "next_states_found": [{"higher_by_eV": {"HSE06": 0.03}, "net_spin_μB": 0, "structure": "One Se lies 0.12 Å along the normal and 0.99 Å sideways from a site of Mo, with 1 S at 2.20 Å and 2 Mo at 2.54 Å. From it, that site's other neighbours are 2 S at 3.04 Å and 2 Se at 3.05 Å. A site of Se is empty, and around it Mo–Mo is 3.28 Å, against 3.21 Å in the perfect sheet. Those two sites are 2.50 Å apart. Its moments are opposed (a broken-symmetry state), so this isn't a true gap between multiplets."}, {"higher_by_eV": {"HSE06": 0.19}, "net_spin_μB": 0, "structure": "One Se lies 0.26 Å along the normal and 0.98 Å sideways from a site of Mo, with 1 S at 2.19 Å and 2 Mo at 2.51 Å. From it, that site's other neighbours are 2 Se at 3.00 Å and 2 S at 3.11 Å. A site of Se is empty, and around it Mo–Mo is 3.41 Å, against 3.21 Å in the perfect sheet. Those two sites are 2.51 Å apart."}]}], "lowest_neutral_shapes_of_the_search": [{"method": "r²SCAN+rVV10, roughly, in the small cell", "above_the_lowest_eV": 0.0, "net_spin_μB": 0, "structure": "One Se lies 0.85 Å sideways from a site of Mo, with 1 S at 2.21 Å and 2 Mo at 2.56 and 2.59 Å. From it, that site's other neighbours are 2 S at 2.95 and 2.98 Å and 2 Se at 3.03 Å. A site of Se is empty, and around it Mo–Mo is 3.13 Å, against 3.24 Å in the perfect sheet. Those two sites are 2.52 Å apart."}, {"method": "r²SCAN+rVV10, roughly, in the small cell", "above_the_lowest_eV": 0.04, "net_spin_μB": 0, "structure": "A site of Mo is empty, and around it S–S is 3.32, 3.37 and 3.49 Å, against 3.24 Å in the perfect sheet, S–Se is 3.20 (×2) and 3.22 Å, against 3.21 Å in the perfect sheet and Se–Se is 2.99, 3.23 and 3.28 Å, against 3.24 Å in the perfect sheet."}, {"method": "r²SCAN+rVV10, roughly, in the small cell", "above_the_lowest_eV": 0.07, "net_spin_μB": 0, "structure": "A site of Mo is empty, and around it S–S is 3.41, 3.43 and 3.45 Å, against 3.24 Å in the perfect sheet, S–Se is 3.21 and 3.24 (×2) Å, against 3.21 Å in the perfect sheet and Se–Se is 3.16, 3.19 and 3.21 Å, against 3.24 Å in the perfect sheet."}, {"method": "r²SCAN+rVV10, roughly, in the small cell", "above_the_lowest_eV": 0.26, "net_spin_μB": 2, "structure": "A site of Mo is empty, and around it S–S is 3.06, 3.11 and 3.50 Å, against 3.24 Å in the perfect sheet, S–Se is 2.24 and 3.20 (×2) Å, against 3.21 Å in the perfect sheet and Se–Se is 3.04 (×2) and 3.41 Å, against 3.24 Å in the perfect sheet. Of the host's atoms, these have drawn together: S–Se from 3.21 to 2.24 Å."}], "run_times": ["r²SCAN+rVV10 single point in our DFT code (48 atoms): 18 s on 4 vCPUs (AMD EPYC).", "r²SCAN+rVV10 rough relaxations of the search, up to eight in turn, in our DFT code, 22 runs (47 atoms): 52 to 1,713 s each on 4 vCPUs (AMD EPYC, Intel Xeon).", "relaxations with a learned potential, and not DFT (47 atoms): 13 s on one shared H100.", "relaxations with the learned potential PET-MAD, and not DFT (47 atoms): 162 s on 16 vCPUs (AMD EPYC).", "r²SCAN+rVV10 single point in our DFT code, 7 runs (107 to 108 atoms): 32 to 159 s each on 16 vCPUs (AMD EPYC, Intel Xeon).", "r²SCAN+rVV10 relaxation in our DFT code, 23 runs (107 atoms): 72 to 348 s each on 16 vCPUs (AMD EPYC, Intel Xeon).", "HSE06 single point in our DFT code (108 atoms): 18 s on one H200.", "HSE06 relaxation in our DFT code, 22 runs (107 atoms): 11 to 40 s each on one H200.", "HSE06 search for a lower electronic state in our DFT code, 5 runs (107 atoms): 29 to 84 s each on one H200.", "r²SCAN+rVV10 search for a lower electronic state in our DFT code, 10 runs (107 atoms): 291 to 899 s each on 16 vCPUs (AMD EPYC, Intel Xeon).", "screened hybrid single point in our DFT code (108 atoms): 24 s on one H200.", "screened hybrid single point with a search for a lower electronic state in our DFT code, 5 runs (107 atoms): 37 to 96 s each on one H200.", "rev-vdW-DF2 single point in our DFT code (108 atoms): 30 s on 16 vCPUs (AMD EPYC).", "rev-vdW-DF2 relaxation with a search for a lower electronic state in our DFT code, 5 runs (107 atoms): 79 to 189 s each on 16 vCPUs (AMD EPYC, Intel Xeon).", "r²SCAN+rVV10 spin–orbit single point in our DFT code (108 atoms): 14 s on one H200.", "r²SCAN+rVV10 spin–orbit single point with a search for a lower electronic state in our DFT code, 5 runs (107 atoms): 16 to 58 s each on one H200.", "HSE06 search for a lower electronic state in our DFT code (107 atoms): 1,317 s on 32 vCPUs (Intel Xeon)."]}